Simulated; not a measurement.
{"formula": "TbN", "space_group": "Fm-3m", "property": "the thermal expansion, the Grüneisen parameter, and the volume and bulk modulus when warm", "method": {"name": "quasi-harmonic phonons, starting from the crystal as relaxed in r²SCAN", "program": "The DFT code; the learned potential PET-OMat", "settings": {"functional": "PBEsol", "axes": false}, "run_in": "PBEsol", "by_quantity": ["bulk modulus: PBEsol, Reuss's bound at 300 K, on the crystal relaxed again in that", "Grüneisen parameter, linear thermal expansion: PBEsol, quasi-harmonic to first order, at 300 K, on the crystal relaxed again in that", "heat capacity: PBEsol, quasi-harmonic to first order, at constant pressure, with the electrons' part, if any, at 300 K, on the crystal relaxed again in that", "mean linear thermal expansion: PBEsol, quasi-harmonic to first order, on the crystal relaxed again in that"], "in_general": "Phonons at a few wavevectors are calculated with the crystal pulled and pushed, after relaxing it in the chosen functional. Grüneisen's relation gives the expansion, at the volume of 0 K. Further anharmonicity and magnetic disorder are left out. For 50 simple crystals at 300 K, PBEsol and r²SCAN were typically 5–10% off measurement, and one time in ten a quarter off (Adachi, 2009; Corruccini and Gniewek, 1961; others). The DFT code gives the forces and stresses. Our own scripts take the compliance and the phonons by finite differences, and sum over the modes. Learned potentials, on structures that they relaxed, usually guide the choice of wavevectors and swelling.", "caveats": ["Learned potentials only chose its wavevectors and screened its stability.", "This first-order formula was chosen here over the full quasi-harmonic one because it matched measured expansions better, and this crystal may have been among those compared.", "Our PAW files hold the 4f electrons of Tb in the core, as those of a trivalent ion, so its 4f moments and levels are left out unless a method treats that shell by name."]}, "values": {"mean_linear_thermal_expansion_at_300_K_by_PBEsol_in_10⁻⁶/K": 9.0, "mean_linear_thermal_expansion_from_300_to_1000_K_by_PBEsol_in_10⁻⁶/K": 9.8, "mean_Grüneisen_parameter_at_300_K_by_PBEsol": 1.88, "thermal_pressure_coefficient_at_300_K_by_PBEsol_in_MPa/K": 4.53, "Reuss_bulk_modulus_at_300_K_by_PBEsol_in_GPa": "165.5 (and 171.8 at 0 K without vibrations)", "heat_capacity_at_constant_pressure_at_300_K_by_PBEsol_in_J/(K·mol_of_atoms)": 21.7, "volume_at_300_K_with_vibrations_by_PBEsol_in_Å³_per_atom": "14.77 (and 14.62 without them)", "mean_linear_thermal_expansion_at_300_K_in_the_full_quasi-harmonic_approximation_by_PBEsol_in_10⁻⁶/K": 9.4, "share_of_the_positive_part_of_the_expansion_at_300_K_that_modes_with_a_negative_Grüneisen_parameter_cancel_by_PBEsol_in_%": 0}, "structure": {"cell": {"a": 4.926}, "sites": [["Tb", "4a", 0, 0, 0], ["N", "4b", 0.5, 0.5, 0.5]], "relaxed_in": "r²SCAN", "starting_structure": "a measured one from the Crystallography Open Database"}, "notes_on_the_results": {"notes": ["Thermal expansion, quasi-harmonic to first order, in the DFT code with PBEsol, after relaxing the crystal again in that method, to 14.62 Å³ per atom. There it has lost its gap, so these are the phonons of another electronic state. The phonons are frozen waves at 3 special wavevectors, in supercells of up to 8 atoms, with the crystal pulled and pushed by up to 0.8%. The wavevectors were chosen by the learned potential PET-OMat, which gives 10.4 × 10⁻⁶/K for the mean coefficient, on a structure that the potential relaxed and DFT didn't. In our tests such a set typically missed a denser one's mean coefficient by 1%, and one time in ten by 4%.", "At 300 K the mean linear coefficient is 9.0 × 10⁻⁶/K. The mean coefficient is 4.9 at 100 K, 7.8 at 200 K, 9.5 at 400 K, 9.7 at 500 K, 9.9 at 700 K, 10.0 at 1000 K and 10.1 at 1300 K, and averages 9.8 from 300 to 1000 K. The modes and the stiffness are kept as at 0 K, so a real crystal's coefficient usually rises further when hot.", "At 300 K the coefficient is the mean Grüneisen parameter, 1.88, times the heat capacity, 2.41 J/(K cm³), over three times the bulk modulus, 168.6 GPa by Reuss's bound, all at the volume that zero-point motion gives at 0 K. The first two multiply to the thermal pressure coefficient, by which the pressure rises at fixed volume: 4.53 MPa/K. The full quasi-harmonic approximation, which lets the crystal soften as it swells and here, as a simplification, takes each frequency as a straight line in the strain, gives 9.4 × 10⁻⁶/K, which is no surer.", "The lower half of the modes, at 136 cm⁻¹ on average and with 99% of their kinetic energy on Tb, have a Grüneisen parameter of 1.98, and add 5.3 × 10⁻⁶/K to the mean coefficient. For the upper half (392 cm⁻¹, 99% on N) those are 1.75 and 3.7. In our test, a finer set of wavevectors typically moved such a parameter by under 0.1, but by up to 0.4, and a frequency by up to 6%. No mode at these wavevectors has a negative Grüneisen parameter.", "Zero-point motion changes the static crystal's volume by +0.53%, and warming to 300 K by a further +0.52%, which makes 14.77 Å³ per atom. That takes the bulk modulus from the static crystal's 171.8 GPa to 165.5. The heat capacity at 300 K is 21.4 J/(K·mol of atoms) at constant volume, and 21.7 at constant pressure.", "The calculated modes' frequencies follow, in cm⁻¹ at the volume of 0 K, with each one's Grüneisen parameter under an even pressure in brackets. At q = (1/2, 0, 0), which stands for 25.0% of the zone: 2 × 92 (1.60), 146 (2.28), 2 × 256 (2.79), 499 (1.05). At q = (1/2, 1/2, 0), which stands for 50.0% of the zone: 103 (2.86), 130 (1.79), 188 (1.38), 347 (1.76), 382 (1.84), 520 (1.19). At W, which stands for 25.0% of the zone: 153 (1.53), 2 × 156 (2.34), 2 × 378 (1.30), 438 (1.55). Here q is in the reciprocal axes of the conventional cell.", "In DFT the crystal is stable at the wavevectors that were calculated, near the volume that zero-point motion gives it, and hasn't been tested elsewhere. The electrons are smeared by 0.25 eV, which can hide an instability that comes from states near the Fermi level. The crystal is stable throughout the zone in the learned potential PET-OMat, on a structure that the potential relaxed and DFT didn't. Left out are defects, melting and other changes of phase, and any anharmonicity beyond the modes' shift with strain."], "on_the_method": {"caveats": ["The wavevectors were chosen by the learned potential PET-OMat, which gives 10.4 × 10⁻⁶/K for the mean coefficient, on a structure that the potential relaxed and DFT didn't. In our tests such a set typically missed a denser one's mean coefficient by 1%, and one time in ten by 4%.", "For the upper half (392 cm⁻¹, 99% on N) those are 1.75 and 3.7. In our test, a finer set of wavevectors typically moved such a parameter by under 0.1, but by up to 0.4, and a frequency by up to 6%."]}}, "run_times": {"this_calculation": ["PBEsol single point, 13 runs: from 2 s (2 atoms, 7×7×7 k-mesh) to 31 s (8 atoms, 294 k-points) on 4 vCPUs, summing to 2.8 min.", "PBEsol relaxation, 2 runs (2 atoms): 9 s (14×14×14 k-mesh, 5 steps) and 9 s (19×19×19 k-mesh, 4 steps) on 4 vCPUs.", "The learned potential PET-OMat, relaxation, and quasi-harmonic phonons in supercells (2-atom unit cell): 18 s on 4 vCPUs (Intel Xeon).", "Together these used 14 vCPU-minutes."]}}